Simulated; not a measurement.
{"formula": "Ca3La3Pd4", "space_group": "Amm2", "property": "relaxed structure and formation energy", "method": {"name": "r²SCAN", "program": "dft", "known_error": "On alloys and other crystals with few anions or none in our tests, it missed measured formation enthalpies by 0.05 eV per atom and volumes by 1.5% on average. Its competing phases and elements may have used any of our builds. Put on one zero, their energies agreed within 0.13 meV per atom in nine of ten, but about one magnetic run in fifty ended in another state."}, "notes": ["A learned potential took the relaxation's first steps, and DFT finished it. No distortion of lower symmetry was looked for, except any that an order of spins or orbitals brings, so the crystal may be unstable against one.", "The hull is built from a list of measured and predicted phases of these elements, in the same method. Most of those were relaxed by a learned potential and then loosely by DFT, which in a few left the potential's cell as it was.", "In our tests the cohesive energies of 22 transition metals missed by 0.4 eV per atom on average, and a compound carries its elements' errors in proportion.", "The states at the Fermi level are averaged over about 0.1 eV.", "A label such as Ca1 counts that element's sites, in the structure's order.", "The formation energy is relative to fcc Ca, double hcp La and fcc Pd (ferromagnetic in r²SCAN, unlike the real metal; the moments lower that metal by about 10 meV per Pd atom).", "Our list of phases has no other structure of this formula, so none was compared."], "values": {"formation_energy_eV_per_atom": -0.657, "energy_above_hull_meV_per_atom": 20, "cohesive_energy_eV_per_atom": 4.1, "band_gap_eV": 0.0, "states_at_fermi_level_per_eV_per_atom": 0.73, "unenhanced_sommerfeld_coefficient_mJ_per_K2_per_mol_of_atoms": 1.72, "density_g_per_cm3": 5.96, "volume_Å3_per_atom": 26.81, "magnetic_order": "none", "dimensions_of_bonding": 3, "is_polar": true, "nearest_neighbours_Å": {"Pd–Pd": 2.97, "Ca–Pd": 3.1, "La–Pd": 3.11}, "neighbours": {"Ca1": "6 Pd (2 at 3.19 and 4 at 3.20 Å) and 4 Ca at 3.58 Å", "Ca2": "4 Pd (1 at 3.10, 1 at 3.15 and 2 at 3.16 Å), 2 Ca at 3.58 Å and 6 La (2 at 3.67, 2 at 3.68 and 2 at 3.70 Å)", "La1": "6 Pd (4 at 3.11 and 2 at 3.16 Å) and 5 Ca (1 at 3.69 and 4 at 3.70 Å)", "La2": "6 Pd (2 at 3.11, 2 at 3.12 and 2 at 3.17 Å), 1 La at 3.65 Å and 4 Ca (2 at 3.67 and 2 at 3.68 Å)", "Pd1 and Pd3": "1 Pd at 2.97 Å, 4 Ca at 3.10 to 3.20 Å and 4 La at 3.11 to 3.12 Å", "Pd2": "1 Pd at 2.97 Å, 2 Ca at 3.16 Å and 6 La (2 at 3.16 and 4 at 3.17 Å)"}, "lowest_mixture_of_other_formulas": [{"formula": "LaPd", "space_group": "Cmcm", "share_of_atoms": 0.53, "formation_energy_eV_per_atom": -0.844, "structure_is_from": "the Materials Project"}, {"formula": "Ca5Pd2", "space_group": "C2/c", "share_of_atoms": 0.42, "formation_energy_eV_per_atom": -0.484, "structure_is_from": "the Materials Project"}, {"formula": "La7Pd3", "space_group": "P6_3mc", "share_of_atoms": 0.05, "formation_energy_eV_per_atom": -0.534, "structure_is_from": "the Materials Project"}], "energy_above_that_mixture_meV_per_atom": 20}, "structure": {"cell": {"a": 4.169, "b": 11.223, "c": 11.461}, "sites": [["Ca", "2a", 0, 0, 0], ["Ca", "4e", 0.5, 0.2442, 0.0849], ["La", "2a", 0, 0, 0.6779], ["La", "4d", 0, 0.1625, 0.3363], ["Pd", "2b", 0.5, 0, 0.211], ["Pd", "2b", 0.5, 0, 0.4704], ["Pd", "4e", 0.5, 0.1323, 0.8319]], "relaxed_in": "r²SCAN", "before_relaxation": {"source": "a calculated one from the Alexandria database", "space_group": "Amm2", "cell": {"a": 4.163, "b": 11.273, "c": 11.494}, "sites": [["Ca", "2a", 0, 0, 0], ["Ca", "4e", 0.5, 0.2447, 0.0851], ["La", "2a", 0, 0, 0.677], ["La", "4d", 0, 0.1628, 0.3363], ["Pd", "2b", 0.5, 0, 0.2098], ["Pd", "2b", 0.5, 0, 0.4711], ["Pd", "4e", 0.5, 0.1331, 0.8319]]}}, "notes_on_the_results": {"notes": ["The relaxed crystal is itself among the listed phases, one from Alexandria.", "No lower state came from starting with parallel or opposed spins."]}, "run_times": {"relaxation_and_ground_state": ["The learned potential PET-MAD, first guess at the structure, which DFT may not use (10 atoms): 9 s on 4 vCPUs (Intel Xeon).", "r²SCAN single point, 8 runs (10 atoms): from 20 s (150 k-points, light settings) to 60 s (150 k-points, spin-polarised, light settings) on 4 vCPUs (AMD EPYC), summing to 5.8 min.", "r²SCAN single point, 4 runs (spin-polarised, light settings): from 24 s (10 atoms, 150 k-points) to 47 s (20 atoms, 90 k-points) on 16 vCPUs (AMD EPYC), summing to 2.4 min.", "r²SCAN relaxation (10 atoms, 168 k-points, 5 steps): 21 s on 16 vCPUs (AMD EPYC).", "r²SCAN single point with band energies (10 atoms, 160 k-points, bands at 142 k-points): 24 s on 16 vCPUs (AMD EPYC).", "Together these used 74 vCPU-minutes."]}}